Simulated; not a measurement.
{"formula": "HfNbGe", "space_group": "I4/mmm", "property": "optical response and colour of a metal", "method": {"name": "r²SCAN", "program": "dft", "known_error": "In our tests on 21 metals, its reflectance near 633 nm missed the measured one by 4 percentage points in the median, but by 19 to 28 in copper, TiN and AuAl₂, and in an earlier test by 38 in VN."}, "notes": ["The spectrum is that of independent particles, without local fields or spin–orbit coupling. The free electrons' damping isn't calculated, but taken as 0.1 eV. The transitions between bands are smeared by 0.1 eV, and their lifetimes, which would smooth peaks and dips, are left out.", "A reflectance is a flat surface's at normal incidence, and the colour is that of its mirror reflection in daylight. They and ε are means over polarisations. The film is free-standing and has that mean ε, and the sunlight is AM1.5G. The sphere is far smaller than the wavelength, and a value for a range is a mean over photon energy.", "The lowest plasmon is taken as the first energy at which ε₁ rises through zero with an ε₂ under 2, or under 5 if that zero is sharp. The strongest peak of energy loss can lie far higher. Over 8 eV ε₁ often grazes zero, so the plasmon can be many eV wide, and another zero could have counted. Its energy hasn't been tested against measurement."], "caution": "The crystal's structure or ground state is in some doubt; see the notes after the results.", "structure": {"cell": {"a": 3.847, "c": 14.782}, "sites": [["Hf", "4e", 0, 0, 0.1768], ["Nb", "4c", 0, 0.5, 0], ["Ge", "4e", 0, 0, 0.3636]], "relaxed_in": "r²SCAN", "starting_structure": "a calculated one, made by putting other elements into a structure from the Materials Project or the Crystallography Open Database and relaxing it with the learned potential PET-OMat"}, "values": {"unscreened_plasma_energy_of_free_electrons_eV": 4.5, "least_unscreened_plasma_energy_over_polarisations_eV": 3.93, "polarisation_of_plasmon_and_onset": "across c", "lowest_plasmon_eV": 19.58, "interband_onset_eV": null, "reflectance_percent": {"450 nm": 50, "550 nm": 57, "633 nm": 54, "650 nm": 54}, "permittivity_at_633_nm": {"ε1": 4.2, "ε2": 23}, "interband_ε2": {"0.5 eV": 37, "0.75 eV": 36, "1 eV": 34, "1.25 eV": 28, "1.5 eV": 25, "2 eV": 23, "3 eV": 16, "5 eV": 10}, "colour_CIELAB": {"L*": 79, "a*": -2, "b*": 4, "C*": 5}, "sunlight_absorbed_by_an_opaque_piece_percent": 43, "daylight_through_a_10_nm_film_percent": 19, "width_of_hyperbolic_range_eV": 0.0, "absorption_of_a_small_sphere_in_water_um2_per_um3": {"400 to 700 nm": 13, "700 to 1350 nm": 4.9}, "mean_interband_ε2_from_800_to_2500_nm": 32}, "ground_state": {"method": "r²SCAN", "program": "dft", "energy_above_hull_meV_per_atom": 7, "magnetic_order": "none"}, "notes_on_the_results": {"notes": ["The free electrons' plasma energy is 4.50 eV (4.8 across c and 3.9 along c). The plasmon is given for light polarised across c, where the crystal conducts best. That polarisation's ε₁ first rises through zero at 1.40 eV, but with an ε₂ of 25 that is too damped to count as a plasmon. The lowest zero that is sharp, or has little loss, is the plasmon at 19.58 eV.", "Up to 8 eV, the mean ε₂ of the transitions between bands has a local peak of 10 at 6.9 eV. For light polarised across c, the ε₂ of the transitions between bands is already over 1 at 0.3 eV, the lowest energy that is looked at, so no onset is given. A clear window, in which it stays under 1 just above the plasmon, is looked for only where the plasmon lies under 5 eV.", "The absorption of a small sphere of it in water has no strong, clear peak between 0.5 and 5 eV, but rises to 45 μm² per μm³ by 5 eV. The sphere's plasmon needs ε₁ near −3.5 and a small ε₂.", "From 6.06 eV to 7.07 eV, ε₁ is negative for one polarisation and positive for another, and that is the widest of several such stretches. But to count as hyperbolic it has to be larger in size than ε₂ in both, and no such range is 0.05 eV wide. Within that stretch it comes nearest at 6.85 eV, where ε is −2.5 + 10i across c and 2.4 + 9.6i along c.", "The remaining notes are on the crystal's structure and ground state.", "The crystal lies 7 meV per atom above another structure of this formula, one built by analogy with a form of ZrMnGe, in space group Pnma."]}, "run_times": {"this_property": ["r²SCAN single point with independent-particle optics (6 atoms, 512 k-points, 53 empty bands): 8.7 min on 4 vCPUs (AMD EPYC)."]}}